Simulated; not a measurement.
{"formula": "C4H14Cl2N2O", "space_group": "C2/c", "property": "refractive index and optical absorption", "method": {"name": "r²SCAN+rVV10 by independent particles, moved to HSE06's gap, without excitons, local fields, phonons or spin–orbit coupling", "program": "dft", "known_error": "In our tests on three crystals of molecules or rare-gas atoms the refractive index was 6 to 9% too high, partly because their relaxed cells are denser than the measured ones."}, "notes": ["The onsets rest on HSE06's gap, which is too narrow in such crystals, and leave out excitons, which lower a real edge and so take back much of that error, or reverse it. In our two tests, that gap lay 0.3 and 0.4 eV above the measured edge of absorption.", "The remaining notes are on the crystal's structure and ground state.", "In a crystal of molecules, the gap in r²SCAN+rVV10 was typically 35 to 45% narrower than by G₀W₀ in our tests."], "values": {"refractive_index_at_long_wavelengths": 1.63, "electronic_permittivity": 2.65, "refractive_index_at_589_nm": 1.64, "refractive_index_at_589_nm_by_polarisation": {"perpendicular to the ab plane": 1.62, "along b": 1.64, "along a": 1.66}, "birefringence_at_long_wavelengths": 0.034, "birefringence_at_589_nm": 0.036, "abbe_number": 58, "onset_of_direct_absorption_at_1_per_μm_eV": 6.87, "onset_above_band_gap_eV": 0.08, "onset_of_direct_absorption_at_10_per_μm_eV": 7.19, "direct_absorption_at_589_nm_per_μm": 0, "efficiency_of_an_ideal_solar_cell_0.5_μm_thick_by_direct_absorption_percent": 0.0}, "structure": {"cell": {"a": 10.274, "b": 6.029, "c": 13.251, "beta": 104.65}, "sites": [["C", "8f", 0.0192, 0.2268, 0.4748], ["C", "8f", 0.1195, 0.1089, 0.5611], ["H", "8f", 0.0191, -0.0023, 0.3575], ["H", "8f", 0.059, 0.3078, 0.9961], ["H", "8f", 0.0762, 0.4624, 0.7664], ["H", "8f", 0.0686, 0.3482, 0.4364], ["H", "8f", 0.1217, 0.1533, 0.1618], ["H", "8f", 0.1659, 0.2247, 0.6229], ["H", "8f", 0.1971, 0.0265, 0.5316], ["O", "4e", 0, 0.4363, 0.25], ["N", "8f", 0.0507, 0.0676, 0.1066], ["Cl", "8f", 0.1953, 0.1358, 0.8316]], "relaxed_in": "r²SCAN+rVV10", "starting_structure": "a measured one from the Crystallography Open Database"}, "ground_state": {"method": "r²SCAN+rVV10", "program": "dft", "energy_above_hull_meV_per_atom": 106, "magnetic_order": "none"}, "notes_on_the_results": {"notes": ["Every transition is moved up by 0.91 eV, which makes the least direct gap 6.82 eV, as in HSE06. The band gap in HSE06 is 6.79 eV, and without phonons nothing is absorbed between the two.", "The transition across r²SCAN+rVV10's least direct gap, at Γ, is weak: its Kane energy 2|p|²/m is 0.93 eV, as a mean over polarisations. That is summed over the 2 transitions within about 0.03 eV of the lowest. The first transition at that point whose mean Kane energy is 1 eV or more lies 0.07 eV higher.", "Some polarisation reaches 1 per μm at 6.83 eV, and at 6.94 eV all of them do, a spread of 0.11 eV. The first polarisation lies at 37° from c and the last at 5° from a, 73° apart.", "Up to 14 eV, the mean ε₂, smoothed by 0.1 eV, has peaks of 2.3 at 9.2 eV and 3.4 at 11.9 eV."]}, "run_times": {"this_property": ["HSE06 single point with band energies (46 atoms, 15 k-points, bands at 5 k-points): 19 s on 16 vCPUs (AMD EPYC).", "r²SCAN+rVV10 single point with independent-particle optics (46 atoms, 48 k-points, 24-point k-mesh for the optics, 169 bands, k·p interpolation between the k-points): 22 s on 16 vCPUs (AMD EPYC).", "r²SCAN+rVV10 single point with independent-particle optics (46 atoms, 48 k-points, 1 k-point for the optics, 76 empty bands): 13 s on 16 vCPUs (AMD EPYC).", "Together these used 14 vCPU-minutes."]}}